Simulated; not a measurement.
{"material": "amorphous La₀.₉Al₀.₁O₁.₅ on 3C-SiC", "family": "amorphous insulators on silicon, germanium and other cubic channels", "design": {"channel": "3C-SiC", "host": "La", "guest": "Al", "share": 0.1, "nitrogen": 0}, "what": "one periodic stack of partly crystallised La₀.₉Al₀.₁O₁.₅ and 3C-SiC(001), with two interfaces", "formula": "Al3La27C60O65Si70", "method": "A stack is periodic, with two abrupt interfaces on 3C-SiC(001), and has no native oxide, interlayer, hydrogen or fixed charge. Both of the channel's faces end in Si. The insulator has just enough extra anions to take the electrons of the faces' cut bonds. The insulator was melted and quenched between the faces by the learned potential PET-MAD, with every mass set to 25 u, under restraints that keep the channel whole, its back bonds free of anions, the anions apart and the film unpolarised. Then r²SCAN relaxed it for up to about eight steps at one k-point, with the channel's inner planes held, and lined up the two sides by the potentials at their atoms. The insulator's edges are medians over 6 cells of the glass alone, which PET-MAD quenched and r²SCAN relaxed. They are from PBE0 with 1/ε∞ of exact exchange, in one snapshot of PET-MAD's zero-point and 300 K vibrations. The channel's edges are HSE06's at r²SCAN's lattice, with the valence edge raised as spin–orbit coupling raises r²SCAN's. The code is our DFT code, but for the channel's lattice and spin–orbit shift and the glass's ε∞, which are VASP's.", "check_against_measurements": {"summary": "This method failed its check, against internal photoemission from one group on 12 channels and photoemission from seven groups on silicon. Between channels, a change in the insulator's conduction edge over the channel's valence edge was 0.68 eV off (root mean square), where 0.5 was allowed and predicting no change gives 0.70. A change of insulator was 0.69 eV off for electrons, against 0.64, and 0.87 for holes, against 0.92. Without silica, both were about twice as far off as predicting no change. Against internal photoemission, the conduction edges of insulators other than silica lay 0.5 eV too low on silicon, on average, and 0.5 eV too high on germanium. Barriers for holes were 0.7 eV too high on average, and Al₂O₃'s and HfO₂'s on silicon 0.9 to 2.3 eV too high. Nine of the alloy channels weren't compared, SiGe among them. The channel's gap, which the barrier for electrons subtracts, is unchecked, as are the density, the permittivity and the bonds.", "properties": {}}, "caveats": ["The potential feels no long-range field, and it sets where the ions near the interface end up, and so the interface's dipole. Melting eight pairs again in r²SCAN moved their mean barriers by up to 0.7 eV, and the standard errors leave that out.", "A stack has a gap if r²SCAN gives it over 0.3 eV at its one k-point. The others are averaged in, and the mean is unsound if they are the majority.", "By our own rule, a cell is partly crystallised if its cations' strongest Bragg peak is over half a perfect crystal's. Glassy ones have 0.15 to 0.4 of it, and some lie between.", "The hybrid's gaps of these glasses can miss those of real films by about 2 eV either way. Silica's is 9.9 eV against a measured 8.9 (Afanas'ev and Stesmans, 2000)."], "this_stack": {"electron_barrier_ev": 3.115, "hole_barrier_ev": -0.056, "r2scan_gap_at_one_k_point_ev": 1.711}, "mean_of_all_stacks": {"electron_barrier_ev": 2.943, "hole_barrier_ev": 0.115, "percent_with_a_gap": 100.0}, "partly_crystallised": true, "strongest_bragg_peak_of_the_cations": 0.698, "mean_atom_of_the_channel_faces": {"bonds_to_insulator_anions": 2.0, "bonds_to_insulator_cations": 0.0, "bonds_along_the_face": 0.0, "share_with_under_four_bonds": 0.0}, "largest_force_left_ev_angstrom": 0.1, "quench_ps": 13.8, "structure_from_learned_potential": {"lattice_angstrom": [[8.708, 4.354, 0.0], [-4.354, 8.708, 0.0], [0.0, 0.0, 30.625]], "sites_fractional": [["Si", 0.9617, 0.9723, 0.432], ["Si", 0.316, 0.1079, 0.4308], ["Si", 0.2301, 0.4058, 0.4294], ["Si", 0.5177, 0.5059, 0.4226], ["Si", 0.3898, 0.7986, 0.4244], ["Si", 0.6753, 0.8933, 0.4213], ["Si", 0.5947, 0.198, 0.4183], ["Si", 0.8691, 0.2984, 0.4323], ["Si", 0.8056, 0.6015, 0.4233], ["Si", 0.0976, 0.6978, 0.424], ["C", 0.2562, 0.2513, 0.3934], ["C", 0.3435, 0.9532, 0.3926], ["C", 0.4512, 0.6525, 0.3901], ["C", 0.5525, 0.3537, 0.3877], ["C", 0.6417, 0.0455, 0.387], ["C", 0.745, 0.7475, 0.3894], ["C", 0.8506, 0.4461, 0.3918], ["C", 0.946, 0.1458, 0.3987], ["C", 0.0413, 0.848, 0.3914], ["C", 0.1545, 0.5457, 0.3927], ["Si", 0.0994, 0.199, 0.359], ["Si", 0.1942, 0.9025, 0.3562], ["Si", 0.3001, 0.5992, 0.3548], ["Si", 0.3989, 0.3007, 0.3543], ["Si", 0.492, 0.9982, 0.3536], ["Si", 0.5982, 0.6994, 0.3535], ["Si", 0.7034, 0.4007, 0.3537], ["Si", 0.8001, 0.0986, 0.3557], ["Si", 0.897, 0.799, 0.3541], ["Si", 0.0026, 0.4959, 0.3561], ["C", 0.15, 0.05, 0.3199], ["C", 0.45, 0.15, 0.3199], ["C", 0.35, 0.45, 0.3199], ["C", 0.65, 0.55, 0.3199], ["C", 0.55, 0.85, 0.3199], ["C", 0.85, 0.95, 0.3199], ["C", 0.75, 0.25, 0.3199], ["C", 0.05, 0.35, 0.3199], ["C", 0.95, 0.65, 0.3199], ["C", 0.25, 0.75, 0.3199], ["Si", 0.0, 0.0, 0.2843], ["Si", 0.3, 0.1, 0.2843], ["Si", 0.2, 0.4, 0.2843], ["Si", 0.5, 0.5, 0.2843], ["Si", 0.4, 0.8, 0.2843], ["Si", 0.7, 0.9, 0.2843], ["Si", 0.6, 0.2, 0.2843], ["Si", 0.9, 0.3, 0.2843], ["Si", 0.8, 0.6, 0.2843], ["Si", 0.1, 0.7, 0.2843], ["C", 0.25, 0.25, 0.2488], ["C", 0.35, 0.95, 0.2488], ["C", 0.45, 0.65, 0.2488], ["C", 0.55, 0.35, 0.2488], ["C", 0.65, 0.05, 0.2488], ["C", 0.75, 0.75, 0.2488], ["C", 0.85, 0.45, 0.2488], ["C", 0.95, 0.15, 0.2488], ["C", 0.05, 0.85, 0.2488], ["C", 0.15, 0.55, 0.2488], ["Si", 0.1, 0.2, 0.2133], ["Si", 0.2, 0.9, 0.2133], ["Si", 0.3, 0.6, 0.2133], ["Si", 0.4, 0.3, 0.2133], ["Si", 0.5, 1.0, 0.2133], ["Si", 0.6, 0.7, 0.2133], ["Si", 0.7, 0.4, 0.2133], ["Si", 0.8, 0.1, 0.2133], ["Si", 0.9, 0.8, 0.2133], ["Si", 1.0, 0.5, 0.2133], ["C", 0.15, 0.05, 0.1777], ["C", 0.45, 0.15, 0.1777], ["C", 0.35, 0.45, 0.1777], ["C", 0.65, 0.55, 0.1777], ["C", 0.55, 0.85, 0.1777], ["C", 0.85, 0.95, 0.1777], ["C", 0.75, 0.25, 0.1777], ["C", 0.05, 0.35, 0.1777], ["C", 0.95, 0.65, 0.1777], ["C", 0.25, 0.75, 0.1777], ["Si", 0.0, 0.0, 0.1422], ["Si", 0.3, 0.1, 0.1422], ["Si", 0.2, 0.4, 0.1422], ["Si", 0.5, 0.5, 0.1422], ["Si", 0.4, 0.8, 0.1422], ["Si", 0.7, 0.9, 0.1422], ["Si", 0.6, 0.2, 0.1422], ["Si", 0.9, 0.3, 0.1422], ["Si", 0.8, 0.6, 0.1422], ["Si", 0.1, 0.7, 0.1422], ["C", 0.25, 0.25, 0.1066], ["C", 0.35, 0.95, 0.1066], ["C", 0.45, 0.65, 0.1066], ["C", 0.55, 0.35, 0.1066], ["C", 0.65, 0.05, 0.1066], ["C", 0.75, 0.75, 0.1066], ["C", 0.85, 0.45, 0.1066], ["C", 0.95, 0.15, 0.1066], ["C", 0.05, 0.85, 0.1066], ["C", 0.15, 0.55, 0.1066], ["Si", 0.0962, 0.1989, 0.0701], ["Si", 0.1978, 0.9006, 0.0722], ["Si", 0.3002, 0.5996, 0.0729], ["Si", 0.404, 0.3023, 0.0703], ["Si", 0.5018, 0.004, 0.0722], ["Si", 0.5978, 0.6986, 0.0723], ["Si", 0.6983, 0.3973, 0.0684], ["Si", 0.8052, 0.1004, 0.0693], ["Si", 0.9021, 0.7973, 0.0728], ["Si", 0.9996, 0.4968, 0.0721], ["C", 0.1458, 0.046, 0.0336], ["C", 0.4601, 0.1528, 0.033], ["C", 0.3485, 0.4544, 0.0356], ["C", 0.64, 0.5518, 0.0328], ["C", 0.5498, 0.8517, 0.0384], ["C", 0.8562, 0.9426, 0.0358], ["C", 0.7588, 0.2479, 0.0287], ["C", 0.0481, 0.3513, 0.0343], ["C", 0.949, 0.6465, 0.0372], ["C", 0.2501, 0.7491, 0.038], ["Si", 0.0047, 0.9648, 0.9963], ["Si", 0.3025, 0.1024, 0.004], ["Si", 0.2014, 0.3959, 0.0016], ["Si", 0.4778, 0.5282, 0.9968], ["Si", 0.395, 0.8178, 0.0056], ["Si", 0.7031, 0.8881, 0.0054], ["Si", 0.6191, 0.1736, 0.9927], ["Si", 0.906, 0.3289, 0.9918], ["Si", 0.7945, 0.6099, 0.0029], ["Si", 0.1057, 0.683, 0.0042], ["La", 0.7702, 0.4691, 0.5369], ["O", 0.75, 0.7524, 0.9753], ["O", 0.8609, 0.2916, 0.7309], ["O", 0.4709, 0.1535, 0.4505], ["O", 0.8118, 0.3252, 0.5952], ["O", 0.6172, 0.2455, 0.9458], ["La", 0.0482, 0.1633, 0.517], ["La", 0.5593, 0.336, 0.6246], ["O", 0.5715, 0.4161, 0.6976], ["O", 0.9847, 0.7408, 0.7664], ["O", 0.1286, 0.3085, 0.5716], ["O", 0.9113, 0.3477, 0.4804], ["O", 0.0541, 0.7551, 0.6176], ["O", 0.3846, 0.4596, 0.4514], ["O", 0.2132, 0.6351, 0.7202], ["La", 0.4058, 0.7599, 0.751], ["O", 0.113, 0.3096, 0.6786], ["O", 0.6825, 0.6069, 0.6108], ["La", 0.6818, 0.6131, 0.8281], ["La", 0.1524, 0.1163, 0.9041], ["La", 0.4495, 0.6623, 0.5999], ["O", 0.9497, 0.651, 0.4499], ["O", 0.3482, 0.9576, 0.977], ["La", 0.7979, 0.926, 0.8933], ["O", 0.0641, 0.8153, 0.9751], ["La", 0.9785, 0.4849, 0.8895], ["O", 0.9435, 0.5774, 0.681], ["O", 0.8009, 0.9426, 0.4517], ["O", 0.1854, 0.3566, 0.7665], ["O", 0.027, 0.0734, 0.7371], ["La", 0.3243, 0.4351, 0.7018], ["La", 0.6267, 0.2129, 0.7375], ["O", 0.3934, 0.2227, 0.8839], ["O", 0.659, 0.015, 0.9739], ["O", 0.1012, 0.2916, 0.8588], ["La", 0.4791, 0.0409, 0.8334], ["La", 0.5174, 0.9643, 0.6634], ["O", 0.633, 0.6709, 0.7608], ["O", 0.4413, 0.6872, 0.9752], ["La", 0.2123, 0.1373, 0.6233], ["O", 0.9583, 0.0289, 0.9508], ["La", 0.0568, 0.5074, 0.6192], ["O", 0.4363, 0.1829, 0.5749], ["O", 0.5168, 0.9913, 0.7374], ["O", 0.4504, 0.4491, 0.9522], ["La", 0.0058, 0.5087, 0.7505], ["La", 0.314, 0.4026, 0.829], ["La", 0.3214, 0.3962, 0.5343], ["La", 0.0399, 0.8302, 0.693], ["O", 0.5352, 0.8487, 0.4513], ["La", 0.8138, 0.8086, 0.5971], ["O", 0.0311, 0.9457, 0.4784], ["O", 0.1716, 0.5961, 0.8681], ["O", 0.281, 0.9359, 0.7893], ["O", 0.7189, 0.2371, 0.4501], ["La", 0.1138, 0.7884, 0.5381], ["O", 0.5447, 0.8801, 0.583], ["La", 0.7052, 0.6235, 0.6915], ["O", 0.4388, 0.2377, 0.7846], ["O", 0.2522, 0.246, 0.9766], ["O", 0.8791, 0.7212, 0.8708], ["O", 0.1525, 0.5426, 0.9753], ["O", 0.4014, 0.6356, 0.8169], ["O", 0.404, 0.1979, 0.6758], ["Al", 0.9781, 0.1988, 0.6977], ["O", 0.2446, 0.7468, 0.4508], ["O", 0.5382, 0.4625, 0.5515], ["O", 0.4836, 0.7253, 0.6747], ["O", 0.548, 0.4602, 0.871], ["O", 0.1625, 0.3669, 0.4745], ["O", 0.7098, 0.1127, 0.8189], ["O", 0.7849, 0.8427, 0.6672], ["O", 0.8729, 0.4438, 0.8208], ["O", 0.1388, 0.0042, 0.5651], ["La", 0.0963, 0.8106, 0.8278], ["La", 0.9282, 0.1964, 0.8064], ["O", 0.2528, 0.9549, 0.6782], ["O", 0.9603, 0.1082, 0.6469], ["O", 0.8404, 0.4813, 0.9724], ["La", 0.2682, 0.1114, 0.7397], ["Al", 0.8184, 0.1527, 0.6145], ["Al", 0.5093, 0.3372, 0.9107], ["O", 0.2454, 0.09, 0.4768], ["O", 0.9787, 0.2901, 0.9464], ["O", 0.7834, 0.0518, 0.567], ["O", 0.3278, 0.4622, 0.6265], ["La", 0.3853, 0.7084, 0.8899], ["O", 0.2672, 0.622, 0.5498], ["O", 0.9248, 0.6308, 0.5521], ["O", 0.988, 0.0114, 0.8553], ["La", 0.5594, 0.0437, 0.5349], ["O", 0.587, 0.8352, 0.8665], ["O", 0.278, 0.9135, 0.8792], ["O", 0.6612, 0.5523, 0.4509], ["O", 0.679, 0.1456, 0.6521]]}, "structure_after_r2scan": {"lattice_angstrom": [[8.708, 4.354, 0.0], [-4.354, 8.708, 0.0], [0.0, 0.0, 30.625]], "sites_fractional": [["Si", 0.9624, 0.9769, 0.4345], ["Si", 0.3167, 0.1067, 0.4307], ["Si", 0.2316, 0.4064, 0.4305], ["Si", 0.5197, 0.5068, 0.4221], ["Si", 0.3908, 0.7994, 0.4243], ["Si", 0.6753, 0.8936, 0.4215], ["Si", 0.5958, 0.198, 0.4188], ["Si", 0.8702, 0.3002, 0.4322], ["Si", 0.8053, 0.6016, 0.4223], ["Si", 0.097, 0.6984, 0.4245], ["C", 0.2571, 0.2524, 0.3936], ["C", 0.3453, 0.9532, 0.3919], ["C", 0.4516, 0.6529, 0.3897], ["C", 0.5537, 0.3534, 0.3876], ["C", 0.6423, 0.0461, 0.3869], ["C", 0.7452, 0.7485, 0.3889], ["C", 0.8502, 0.4462, 0.391], ["C", 0.9462, 0.1472, 0.3988], ["C", 0.0415, 0.8506, 0.3926], ["C", 0.1546, 0.5459, 0.393], ["Si", 0.0998, 0.1994, 0.3596], ["Si", 0.1944, 0.903, 0.3568], ["Si", 0.3001, 0.5992, 0.3553], ["Si", 0.3993, 0.3009, 0.3548], ["Si", 0.493, 0.9986, 0.3538], ["Si", 0.5984, 0.7, 0.3536], ["Si", 0.7035, 0.4003, 0.3538], ["Si", 0.8008, 0.0989, 0.3563], ["Si", 0.8981, 0.8003, 0.3549], ["Si", 0.003, 0.496, 0.3565], ["C", 0.15, 0.05, 0.3199], ["C", 0.45, 0.15, 0.3199], ["C", 0.35, 0.45, 0.3199], ["C", 0.65, 0.55, 0.3199], ["C", 0.55, 0.85, 0.3199], ["C", 0.85, 0.95, 0.3199], ["C", 0.75, 0.25, 0.3199], ["C", 0.05, 0.35, 0.3199], ["C", 0.95, 0.65, 0.3199], ["C", 0.25, 0.75, 0.3199], ["Si", 0.0, 0.0, 0.2843], ["Si", 0.3, 0.1, 0.2843], ["Si", 0.2, 0.4, 0.2843], ["Si", 0.5, 0.5, 0.2843], ["Si", 0.4, 0.8, 0.2843], ["Si", 0.7, 0.9, 0.2843], ["Si", 0.6, 0.2, 0.2843], ["Si", 0.9, 0.3, 0.2843], ["Si", 0.8, 0.6, 0.2843], ["Si", 0.1, 0.7, 0.2843], ["C", 0.25, 0.25, 0.2488], ["C", 0.35, 0.95, 0.2488], ["C", 0.45, 0.65, 0.2488], ["C", 0.55, 0.35, 0.2488], ["C", 0.65, 0.05, 0.2488], ["C", 0.75, 0.75, 0.2488], ["C", 0.85, 0.45, 0.2488], ["C", 0.95, 0.15, 0.2488], ["C", 0.05, 0.85, 0.2488], ["C", 0.15, 0.55, 0.2488], ["Si", 0.1, 0.2, 0.2133], ["Si", 0.2, 0.9, 0.2133], ["Si", 0.3, 0.6, 0.2133], ["Si", 0.4, 0.3, 0.2133], ["Si", 0.5, 1.0, 0.2133], ["Si", 0.6, 0.7, 0.2133], ["Si", 0.7, 0.4, 0.2133], ["Si", 0.8, 0.1, 0.2133], ["Si", 0.9, 0.8, 0.2133], ["Si", 1.0, 0.5, 0.2133], ["C", 0.15, 0.05, 0.1777], ["C", 0.45, 0.15, 0.1777], ["C", 0.35, 0.45, 0.1777], ["C", 0.65, 0.55, 0.1777], ["C", 0.55, 0.85, 0.1777], ["C", 0.85, 0.95, 0.1777], ["C", 0.75, 0.25, 0.1777], ["C", 0.05, 0.35, 0.1777], ["C", 0.95, 0.65, 0.1777], ["C", 0.25, 0.75, 0.1777], ["Si", 0.0, 0.0, 0.1422], ["Si", 0.3, 0.1, 0.1422], ["Si", 0.2, 0.4, 0.1422], ["Si", 0.5, 0.5, 0.1422], ["Si", 0.4, 0.8, 0.1422], ["Si", 0.7, 0.9, 0.1422], ["Si", 0.6, 0.2, 0.1422], ["Si", 0.9, 0.3, 0.1422], ["Si", 0.8, 0.6, 0.1422], ["Si", 0.1, 0.7, 0.1422], ["C", 0.25, 0.25, 0.1066], ["C", 0.35, 0.95, 0.1066], ["C", 0.45, 0.65, 0.1066], ["C", 0.55, 0.35, 0.1066], ["C", 0.65, 0.05, 0.1066], ["C", 0.75, 0.75, 0.1066], ["C", 0.85, 0.45, 0.1066], ["C", 0.95, 0.15, 0.1066], ["C", 0.05, 0.85, 0.1066], ["C", 0.15, 0.55, 0.1066], ["Si", 0.0964, 0.2, 0.0699], ["Si", 0.1978, 0.9012, 0.0721], ["Si", 0.2999, 0.6002, 0.0727], ["Si", 0.4042, 0.303, 0.07], ["Si", 0.5026, 0.0048, 0.0718], ["Si", 0.5978, 0.6995, 0.0721], ["Si", 0.6996, 0.3973, 0.068], ["Si", 0.8054, 0.1013, 0.0688], ["Si", 0.902, 0.7987, 0.0722], ["Si", 0.9995, 0.4974, 0.0717], ["C", 0.1476, 0.0474, 0.0348], ["C", 0.4622, 0.1543, 0.0333], ["C", 0.3484, 0.4555, 0.0362], ["C", 0.6409, 0.5528, 0.0337], ["C", 0.5505, 0.8526, 0.0386], ["C", 0.8566, 0.9444, 0.0357], ["C", 0.7616, 0.2494, 0.0288], ["C", 0.0492, 0.3524, 0.0346], ["C", 0.9491, 0.6476, 0.0376], ["C", 0.2499, 0.7503, 0.0384], ["Si", 0.0075, 0.971, 0.9966], ["Si", 0.3042, 0.1028, 0.0049], ["Si", 0.2013, 0.3981, 0.0015], ["Si", 0.4793, 0.5287, 0.9979], ["Si", 0.3954, 0.8174, 0.006], ["Si", 0.7036, 0.8899, 0.0047], ["Si", 0.6233, 0.1773, 0.9924], ["Si", 0.9116, 0.3321, 0.9902], ["Si", 0.7947, 0.6106, 0.0032], ["Si", 0.105, 0.6868, 0.0045], ["La", 0.8014, 0.51, 0.5352], ["O", 0.7496, 0.7523, 0.9762], ["O", 0.8882, 0.3182, 0.7314], ["O", 0.4713, 0.1537, 0.4507], ["O", 0.854, 0.3687, 0.595], ["O", 0.6303, 0.252, 0.9461], ["La", 0.0595, 0.1852, 0.5199], ["La", 0.5913, 0.3735, 0.6219], ["O", 0.6002, 0.461, 0.6943], ["O", 0.0122, 0.767, 0.7657], ["O", 0.1524, 0.3379, 0.5715], ["O", 0.9141, 0.3556, 0.4791], ["O", 0.0895, 0.7801, 0.6175], ["O", 0.3873, 0.4617, 0.4507], ["O", 0.245, 0.6809, 0.7205], ["La", 0.4426, 0.7963, 0.7508], ["O", 0.1418, 0.3453, 0.6794], ["O", 0.7232, 0.6434, 0.607], ["La", 0.7074, 0.6378, 0.8286], ["La", 0.1769, 0.1398, 0.9028], ["La", 0.4894, 0.6968, 0.596], ["O", 0.9476, 0.6506, 0.449], ["O", 0.3488, 0.9578, 0.9783], ["La", 0.8216, 0.9534, 0.8903], ["O", 0.0621, 0.8197, 0.9759], ["La", 0.0052, 0.5121, 0.8882], ["O", 0.9728, 0.6079, 0.682], ["O", 0.8002, 0.942, 0.4518], ["O", 0.2275, 0.3968, 0.7644], ["O", 0.0623, 0.1078, 0.7384], ["La", 0.3522, 0.484, 0.6974], ["La", 0.6489, 0.2574, 0.7318], ["O", 0.4123, 0.2458, 0.8836], ["O", 0.6595, 0.018, 0.974], ["O", 0.1247, 0.3168, 0.857], ["La", 0.5058, 0.0667, 0.8358], ["La", 0.552, 0.9987, 0.6608], ["O", 0.6641, 0.7009, 0.7608], ["O", 0.4417, 0.6865, 0.9761], ["La", 0.2448, 0.176, 0.6235], ["O", 0.9705, 0.0467, 0.9526], ["La", 0.0677, 0.5348, 0.6181], ["O", 0.4648, 0.2126, 0.5737], ["O", 0.5551, 0.0269, 0.7347], ["O", 0.4552, 0.4446, 0.9546], ["La", 0.0346, 0.5355, 0.7511], ["La", 0.3451, 0.4306, 0.8285], ["La", 0.3431, 0.4301, 0.5352], ["La", 0.0824, 0.8584, 0.6926], ["O", 0.5355, 0.8482, 0.4506], ["La", 0.8514, 0.851, 0.5948], ["O", 0.0232, 0.9591, 0.4823], ["O", 0.1986, 0.6223, 0.8677], ["O", 0.3183, 0.968, 0.7894], ["O", 0.7213, 0.2353, 0.4504], ["La", 0.1504, 0.822, 0.5383], ["O", 0.5902, 0.9138, 0.579], ["La", 0.7378, 0.6677, 0.6903], ["O", 0.4813, 0.2666, 0.7869], ["O", 0.2551, 0.2467, 0.9783], ["O", 0.9059, 0.7406, 0.8689], ["O", 0.1537, 0.5469, 0.9762], ["O", 0.4314, 0.663, 0.8169], ["O", 0.4414, 0.2395, 0.6772], ["Al", 0.01, 0.2299, 0.6987], ["O", 0.2446, 0.7492, 0.4502], ["O", 0.5715, 0.4879, 0.5491], ["O", 0.5123, 0.7586, 0.6718], ["O", 0.5728, 0.4862, 0.8755], ["O", 0.1701, 0.3733, 0.4767], ["O", 0.7479, 0.1161, 0.8364], ["O", 0.8062, 0.8838, 0.6637], ["O", 0.8956, 0.4654, 0.8209], ["O", 0.1639, 0.0358, 0.5673], ["La", 0.1284, 0.8364, 0.8258], ["La", 0.9476, 0.2186, 0.8082], ["O", 0.2866, 0.994, 0.678], ["O", 0.9923, 0.1442, 0.6474], ["O", 0.8397, 0.4825, 0.9729], ["La", 0.3036, 0.1486, 0.7396], ["Al", 0.8561, 0.1957, 0.614], ["Al", 0.5295, 0.3542, 0.9113], ["O", 0.2403, 0.0827, 0.4747], ["O", 0.9952, 0.3073, 0.9457], ["O", 0.8273, 0.0995, 0.5648], ["O", 0.3597, 0.4925, 0.6213], ["La", 0.4127, 0.7344, 0.89], ["O", 0.3136, 0.6612, 0.5441], ["O", 0.9599, 0.668, 0.5494], ["O", 0.0243, 0.0337, 0.8544], ["La", 0.6013, 0.0857, 0.5335], ["O", 0.6111, 0.8533, 0.8676], ["O", 0.3085, 0.9416, 0.8801], ["O", 0.6625, 0.5536, 0.4499], ["O", 0.7118, 0.1852, 0.6488]]}, "definitions": "The barrier for holes is the channel's valence edge less the insulator's, and that for electrons is the insulator's conduction edge less the channel's. By our own rule, the glass's valence edge passes over one filled level for every 20 anions, which in oxides usually puts it 0.2 to 0.7 eV under the highest, and with nitrogen can put it further. Its conduction edge passes over up to as many empty levels that are spread over fewer than ten atoms.", "run_times": ["r²SCAN and HSE06 on the channel's crystal in our DFT code (8 atoms): 9 s on 16 vCPUs (AMD EPYC).", "melt, quench and vibrations of the glass with PET-MAD, 6 runs (95 atoms): 807 to 944 s each on 4 vCPUs (Intel Xeon).", "r²SCAN relaxation of the glass in our DFT code, 6 runs (95 atoms): 131 to 1,472 s each on 16 vCPUs (AMD EPYC, Intel Xeon).", "levels of the glass in our DFT code, once with HSE06 and twice with dielectric-dependent PBE0, 6 runs (95 atoms): 270 to 1,296 s each on 16 vCPUs (AMD EPYC, Intel Xeon).", "melt and quench of the insulator on the channel with PET-MAD, 10 runs (225 atoms): 466 to 1,820 s each on 16 vCPUs (AMD EPYC, Intel Xeon).", "r²SCAN relaxation of the stack in our DFT code, 10 runs (225 atoms): 111 to 300 s each on 16 vCPUs (AMD EPYC, Intel Xeon)."]}